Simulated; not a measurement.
{"formula": "PbInTiI6", "space_group": "P1", "property": "refractive index and optical absorption", "method": {"name": "r²SCAN+U+rVV10 by independent particles, moved to HSE06's gap, without excitons, local fields, phonons or spin–orbit coupling", "program": "dft", "known_error": "We have no test on magnets, and in our tests on 54 other crystals with direct gaps over 1.2 eV, it missed the refractive index measured below the gap by 3% on average."}, "notes": ["In a magnet one shift for all transitions is crude, and those within an ion's own shell, which colour many such crystals, are missing. If p, d or f levels of Pb and I form a band edge, spin–orbit coupling mixes them, which can brighten a weak or forbidden transition, though not one that parity forbids.", "Spin–orbit coupling, which is left out, narrows the band gap by an estimated 0.07 eV, and may move the onsets by as much.", "HSE06 can hold up moments and open a false gap in a compound that is really a metal, as many with one d electron or a mixed valence are.", "The onsets share the error of HSE06's gap. In our tests on 44 magnetic insulators of 3d metals, HSE06 missed the measured gap, mostly an edge of absorption, by 0.7 eV on average, and was usually too wide.", "Coordinates of k are in the reciprocal axes of the conventional cell.", "The remaining notes are on the crystal's structure and ground state.", "In our tests on five chlorides and bromides, the gap in r²SCAN with a U was up to 1.5 eV too narrow.", "r²SCAN+U+rVV10 can choose the wrong magnetic order, or give one to a crystal that really has none.", "A U can give moments to a compound with one d electron that really has none, as it does the metal SrVO₃, and VO₂, whose ions really pair.", "With a U, an order of the d orbitals can distort a crystal far more than it really does."], "caution": "Some of these results are doubtful; see the notes after them.", "values": {"refractive_index_at_long_wavelengths": 2.43, "electronic_permittivity": 5.89, "refractive_index_at_589_nm": 2.85, "refractive_index_at_589_nm_by_polarisation": {"at 30° from a": 2.65, "at 36° from b": 2.82, "at 23° from c": 3.08}, "birefringence_at_long_wavelengths": 0.158, "birefringence_at_589_nm": 0.43, "abbe_number": null, "onset_of_direct_absorption_at_1_per_μm_eV": 1.99, "onset_above_band_gap_eV": 0.03, "onset_of_direct_absorption_at_10_per_μm_eV": 2.73, "direct_absorption_at_589_nm_per_μm": 4.6, "efficiency_of_an_ideal_solar_cell_0.5_μm_thick_by_direct_absorption_percent": 22.6}, "structure": {"cell": {"a": 6.803, "b": 7.751, "c": 7.766, "alpha": 119.14, "beta": 90.02, "gamma": 90.52}, "sites": [["Pb", "1a", 0, 0, 0], ["In", "1a", 0.45, 0.6807, 0.3359], ["Ti", "1a", 0.0516, 0.3421, 0.6677], ["I", "1a", 0.302, 0.2661, 0.9121], ["I", "1a", 0.3045, 0.67, 0.7468], ["I", "1a", 0.3053, 0.0952, 0.3447], ["I", "1a", 0.821, 0.008, 0.6143], ["I", "1a", 0.8214, 0.607, 0.9923], ["I", "1a", 0.8268, 0.3935, 0.3981]], "relaxed_in": "r²SCAN+U+rVV10 (U = 1.4 eV on Ti)", "starting_structure": "a calculated one from the Alexandria database"}, "ground_state": {"method": "r²SCAN+U+rVV10", "program": "dft", "energy_above_hull_meV_per_atom": 56, "magnetic_order": "ferromagnetic", "kind_of_order_is_decided_in_this_method": false}, "notes_on_the_results": {"notes": ["Every transition is moved up by 0.62 eV, which makes the least direct gap 1.97 eV, as in HSE06. That is also its band gap, to within 0.02 eV.", "The transition across r²SCAN+U+rVV10's least direct gap, at a point near k = (0.47, 0.15, −0.16), is weak: its Kane energy 2|p|²/m is 0.07 eV, as a mean over polarisations. The first transition at that point whose mean Kane energy is 1 eV or more lies 1.99 eV higher.", "The polarisations' onsets lie close together: their spread, from where one reaches 1 per μm to where all do, is 0.05 eV.", "Up to 9 eV, the mean ε₂, smoothed by 0.1 eV, has peaks of 2.8 at 2.9 eV and 10 at 5.0 eV.", "Light of 589 nm lies above the direct gap, so the index there is the real part of a complex one, which we haven't tested and which can change fast with the wavelength. The mean index rises by 0.0442 from 656 to 486 nm, for an Abbe number of 41.8, which doesn't count, since the crystal absorbs at or near those wavelengths.", "Sunlight (AM1.5G) offers 15.5 mA/cm² above the band gap of 1.96 eV, of which a film 500 nm thick on a mirror, with no reflection at its front, absorbs 14.8. With only the radiative loss of a perfect absorber with that gap, a film's efficiency would be 22.6%.", "The remaining notes are on the crystal's structure and ground state.", "The crystal's relaxation moved far from the starting structure.", "The crystal's relaxation began in space group P312 with 9 atoms in the primitive cell, and didn't keep that symmetry.", "The magnetic order is undecided, since the lowest states are too close to rank with confidence.", "The gap depends on the order: in r²SCAN+U+rVV10 and on the same k-points, another state, with opposed spins and no net moment, has a gap that is 0.06 eV wider."]}, "run_times": {"this_property": ["HSE06 single point with band energies (9 atoms, 3×3×3 k-mesh, bands at 10 k-points, spin-polarised): 2.1 min on 16 vCPUs (Intel Xeon).", "r²SCAN+U+rVV10 single point with independent-particle optics (9 atoms, 160 k-points, 136 bands, k·p interpolation between the k-points, spin-polarised): 4.0 min on 16 vCPUs (Intel Xeon).", "r²SCAN+U+rVV10 single point with independent-particle optics (9 atoms, 160 k-points, 1 k-point for the optics, 22 empty bands, spin-polarised): 2.9 min on 16 vCPUs (Intel Xeon).", "Together these used 2.4 vCPU-hours."]}}